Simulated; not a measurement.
{"series": "The ions of CoFₙ, in the gas", "what_changes": "the number of F ligands, n", "about": "These values are gathered from the members' own records, and the series may have further members that aren't given here. A pair of members is compared in the methods that have both. The methods disagree on it if two put it in opposite orders, each by more than any stated margin, and it's otherwise too close to tell if one is within that margin. Signs are counted likewise. A percentage is null where the mean size is within the margin. Agreement between methods doesn't show that they're right.", "quantities": [{"quantity": "the vertical ionisation energy, in eV", "methods_and_checks": ["Single points in PySCF, in a triple-zeta basis with diffuse functions (quadruple zeta for CCSD(T)), on ωB97X-D3(BJ) structures, with a shared spin–orbit shift and, unless the value is vertical, zero-point energy. A member may never have been made. The check that follows covers only the members that are marked as within it. On 24 measured vertical ionisation energies of transition metals' compounds (d⁰ and d¹⁰ halides and oxides, metallocenes and two carbonyls), ωB97M-V is off by a mean of 0.22 eV (2.3%), which passes the limit of 5% that was set beforehand, as do its trends."], "members": [{"member": "CoF", "note": "The methods disagree on the spin of CoF: the quintet is lower in B2GP-PLYP-D3(BJ), by up to 0.10 eV. The relaxed CoF is taken as the triplet in every method. In ωB97M-V, CoF is a mixture of spins (⟨S²⟩ is 2.34, against 2.00 for a pure triplet), and no energy is corrected for that.", "ωB97M-V": 8.77, "PBE0-D3(BJ)": 8.7, "r²SCAN-D4": 8.87, "B2GP-PLYP-D3(BJ)": 8.53, "CCSD(T)": 8.64}, {"member": "CoF2", "ωB97M-V": 11.48, "PBE0-D3(BJ)": 11.25, "r²SCAN-D4": 10.7, "B2GP-PLYP-D3(BJ)": 11.58, "CCSD(T)": 11.43}, {"member": "CoF3", "note": "CCSD(T) is unsure, since its triples move it by 0.61 eV for this value.", "ωB97M-V": 13.43, "PBE0-D3(BJ)": 13.14, "r²SCAN-D4": 12.45, "B2GP-PLYP-D3(BJ)": 13.54, "CCSD(T)": 13.5}, {"member": "CoF4", "ωB97M-V": 14.69, "PBE0-D3(BJ)": 14.4, "r²SCAN-D4": 14.12, "B2GP-PLYP-D3(BJ)": 15.1, "CCSD(T)": 14.87}], "agreement": {"margin": 0.05, "all methods": {"on_each_member's_sign": {"agree": 4, "disagree": 0}, "on_each_pair's_order": {"agree": 6, "disagree": 0}}, "PBE0-D3(BJ) against ωB97M-V": {"on_each_member's_sign": {"agree": 4, "disagree": 0}, "on_each_pair's_order": {"agree": 6, "disagree": 0}, "mean_difference": -0.22, "mean_absolute_difference_as_percent_of_the_mean_size": 1.8, "mean_absolute_difference_in_changes_between_members_as_percent_of_their_mean_size": 3.7}, "r²SCAN-D4 against ωB97M-V": {"on_each_member's_sign": {"agree": 4, "disagree": 0}, "on_each_pair's_order": {"agree": 6, "disagree": 0}, "mean_difference": -0.558, "mean_absolute_difference_as_percent_of_the_mean_size": 5.0, "mean_absolute_difference_in_changes_between_members_as_percent_of_their_mean_size": 17.5}, "B2GP-PLYP-D3(BJ) against ωB97M-V": {"on_each_member's_sign": {"agree": 4, "disagree": 0}, "on_each_pair's_order": {"agree": 6, "disagree": 0}, "mean_difference": 0.095, "mean_absolute_difference_as_percent_of_the_mean_size": 1.8, "mean_absolute_difference_in_changes_between_members_as_percent_of_their_mean_size": 9.9}, "CCSD(T) against ωB97M-V": {"on_each_member's_sign": {"agree": 4, "disagree": 0}, "on_each_pair's_order": {"agree": 6, "disagree": 0}, "mean_difference": 0.0175, "mean_absolute_difference_as_percent_of_the_mean_size": 0.9, "mean_absolute_difference_in_changes_between_members_as_percent_of_their_mean_size": 5.3}}}, {"quantity": "the adiabatic ionisation energy, in eV", "methods_and_checks": ["Single points in PySCF, in a triple-zeta basis with diffuse functions (quadruple zeta for CCSD(T)), on ωB97X-D3(BJ) structures, with a shared spin–orbit shift and, unless the value is vertical, zero-point energy. A member may never have been made. Each ion has the lowest form that any start reached. Other isomers weren't searched for, and may lie lower. The check that follows covers only the members that are marked as within it. On 23 measured adiabatic ionisation energies of transition metals' compounds (small oxides, carbonyls, Cp compounds and three monofluorides), ωB97M-V is off by a mean of 0.22 eV (2.9%), which passes the limit of 5% that was set beforehand, as do its trends."], "members": [{"member": "CoF", "note": "The methods disagree on the spin of CoF: the quintet is lower in B2GP-PLYP-D3(BJ), by up to 0.10 eV. The relaxed CoF is taken as the triplet in every method. In ωB97M-V, CoF is a mixture of spins (⟨S²⟩ is 2.34, against 2.00 for a pure triplet), and no energy is corrected for that.", "ωB97M-V": 8.71, "PBE0-D3(BJ)": 8.63, "r²SCAN-D4": 8.8, "B2GP-PLYP-D3(BJ)": 8.47, "CCSD(T)": 8.56}, {"member": "CoF2", "ωB97M-V": 11.25, "PBE0-D3(BJ)": 11.02, "r²SCAN-D4": 10.52, "B2GP-PLYP-D3(BJ)": 11.34, "CCSD(T)": 11.16}, {"member": "CoF3", "note": "CCSD(T) is unsure, since its triples move it by 0.64 eV for this value. The quartet of CoF3⁺ lies too close to its sextet to be sure of its spin.", "ωB97M-V": 13.33, "PBE0-D3(BJ)": 13.04, "r²SCAN-D4": 12.41, "B2GP-PLYP-D3(BJ)": 13.1, "CCSD(T)": 13.31}, {"member": "CoF4", "note": "The methods disagree on the spin of CoF4⁺: the quintet is lower in B2GP-PLYP-D3(BJ), by up to 0.93 eV. The relaxed CoF4⁺ is taken as the septet in every method. The methods disagree on the spin of CoF4⁺: the singlet is lower in r²SCAN-D4 and B2GP-PLYP-D3(BJ), by up to 2.11 eV. The relaxed CoF4⁺ is taken as the septet in every method. Its own record has more doubts.", "ωB97M-V": 14.16, "PBE0-D3(BJ)": 14.1, "r²SCAN-D4": 14.09, "B2GP-PLYP-D3(BJ)": 15.19, "CCSD(T)": 14.31}], "agreement": {"margin": 0.05, "all methods": {"on_each_member's_sign": {"agree": 4, "disagree": 0}, "on_each_pair's_order": {"agree": 6, "disagree": 0}}, "PBE0-D3(BJ) against ωB97M-V": {"on_each_member's_sign": {"agree": 4, "disagree": 0}, "on_each_pair's_order": {"agree": 6, "disagree": 0}, "mean_difference": -0.165, "mean_absolute_difference_as_percent_of_the_mean_size": 1.4, "mean_absolute_difference_in_changes_between_members_as_percent_of_their_mean_size": 4.6}, "r²SCAN-D4 against ωB97M-V": {"on_each_member's_sign": {"agree": 4, "disagree": 0}, "on_each_pair's_order": {"agree": 6, "disagree": 0}, "mean_difference": -0.408, "mean_absolute_difference_as_percent_of_the_mean_size": 3.8, "mean_absolute_difference_in_changes_between_members_as_percent_of_their_mean_size": 20.0}, "B2GP-PLYP-D3(BJ) against ωB97M-V": {"on_each_member's_sign": {"agree": 4, "disagree": 0}, "on_each_pair's_order": {"agree": 6, "disagree": 0}, "mean_difference": 0.162, "mean_absolute_difference_as_percent_of_the_mean_size": 3.4, "mean_absolute_difference_in_changes_between_members_as_percent_of_their_mean_size": 22.4}, "CCSD(T) against ωB97M-V": {"on_each_member's_sign": {"agree": 4, "disagree": 0}, "on_each_pair's_order": {"agree": 6, "disagree": 0}, "mean_difference": -0.0275, "mean_absolute_difference_as_percent_of_the_mean_size": 0.9, "mean_absolute_difference_in_changes_between_members_as_percent_of_their_mean_size": 5.3}}}, {"quantity": "the adiabatic electron affinity, in eV", "methods_and_checks": ["Single points in PySCF, in a triple-zeta basis with diffuse functions (quadruple zeta for CCSD(T)), on ωB97X-D3(BJ) structures, with a shared spin–orbit shift and, unless the value is vertical, zero-point energy. A member may never have been made. Each ion has the lowest form that any start reached. Other isomers weren't searched for, and may lie lower. The check that follows covers only the members that are marked as within it. On 36 measured adiabatic electron affinities of transition metals' compounds (mostly oxides and carbonyls, with only two halides), ωB97M-V is off by a mean of 0.20 eV (9.8%), which passes the limit of 12% that was set beforehand, as do its trends."], "members": [{"member": "CoF", "note": "The methods disagree on the spin of CoF: the quintet is lower in B2GP-PLYP-D3(BJ), by up to 0.10 eV. The relaxed CoF is taken as the triplet in every method. In ωB97M-V, CoF is a mixture of spins (⟨S²⟩ is 2.34, against 2.00 for a pure triplet), and no energy is corrected for that.", "ωB97M-V": 1.41, "PBE0-D3(BJ)": 1.48, "r²SCAN-D4": 1.53, "B2GP-PLYP-D3(BJ)": 1.58, "CCSD(T)": 1.6}, {"member": "CoF2", "note": "In the reference determinant of CCSD(T), CoF2⁻ is a mixture of spins (⟨S²⟩ is 2.35, against 2.00 for a pure triplet), which makes CCSD(T) and B2GP-PLYP-D3(BJ) less sure.", "ωB97M-V": 1.95, "PBE0-D3(BJ)": 1.83, "r²SCAN-D4": 2.1, "B2GP-PLYP-D3(BJ)": 1.67, "CCSD(T)": 1.89}, {"member": "CoF3", "note": "In B2GP-PLYP-D3(BJ), CoF3⁻ slid away from the electronic state that it started in.", "ωB97M-V": 3.86, "PBE0-D3(BJ)": 3.62, "r²SCAN-D4": 3.14, "B2GP-PLYP-D3(BJ)": 3.96, "CCSD(T)": 3.76}, {"member": "CoF4", "note": "CCSD(T) is unsure, since its triples move it by 0.75 eV for this value.", "ωB97M-V": 5.73, "PBE0-D3(BJ)": 5.42, "r²SCAN-D4": 4.62, "B2GP-PLYP-D3(BJ)": 5.53, "CCSD(T)": 5.65}], "agreement": {"margin": 0.05, "all methods": {"on_each_member's_sign": {"agree": 4, "disagree": 0}, "on_each_pair's_order": {"agree": 6, "disagree": 0}}, "PBE0-D3(BJ) against ωB97M-V": {"on_each_member's_sign": {"agree": 4, "disagree": 0}, "on_each_pair's_order": {"agree": 6, "disagree": 0}, "mean_difference": -0.15, "mean_absolute_difference_as_percent_of_the_mean_size": 5.7, "mean_absolute_difference_in_changes_between_members_as_percent_of_their_mean_size": 8.5}, "r²SCAN-D4 against ωB97M-V": {"on_each_member's_sign": {"agree": 4, "disagree": 0}, "on_each_pair's_order": {"agree": 6, "disagree": 0}, "mean_difference": -0.39, "mean_absolute_difference_as_percent_of_the_mean_size": 16.2, "mean_absolute_difference_in_changes_between_members_as_percent_of_their_mean_size": 31.1}, "B2GP-PLYP-D3(BJ) against ωB97M-V": {"on_each_member's_sign": {"agree": 4, "disagree": 0}, "on_each_pair's_order": {"agree": 6, "disagree": 0}, "mean_difference": -0.0525, "mean_absolute_difference_as_percent_of_the_mean_size": 5.8, "mean_absolute_difference_in_changes_between_members_as_percent_of_their_mean_size": 11.1}, "CCSD(T) against ωB97M-V": {"on_each_member's_sign": {"agree": 4, "disagree": 0}, "on_each_pair's_order": {"agree": 6, "disagree": 0}, "mean_difference": -0.0125, "mean_absolute_difference_as_percent_of_the_mean_size": 3.3, "mean_absolute_difference_in_changes_between_members_as_percent_of_their_mean_size": 6.0}}}, {"quantity": "the peak of the total cross section for ionisation by electrons, in Å²", "methods_and_checks": ["The binary-encounter-Bethe (BEB) model, on PySCF's Hartree–Fock orbitals with its threshold moved to DFT's ionisation energy, or on G₀W₀'s levels from ωB97X-D3(BJ). Both have core potentials beyond Ne. On 1 measured peak cross section of a transition metal's compound, BEB on Hartree–Fock's levels is off by 0.30 Å² (2.0%), but that is too few to judge."], "members": [{"member": "CoF", "note": "Hartree–Fock's electronic state is only partly like DFT's, so the sum on its levels is rougher than usual. The methods disagree on the spin of CoF: the quintet is lower in B2GP-PLYP-D3(BJ), by up to 0.10 eV. The relaxed CoF is taken as the triplet in every method. Its own record has more doubts.", "BEB on Hartree–Fock's levels": 4.18, "BEB on G₀W₀'s levels": 5.67}, {"member": "CoF2", "BEB on Hartree–Fock's levels": 4.99, "BEB on G₀W₀'s levels": 5.96}, {"member": "CoF3", "BEB on Hartree–Fock's levels": 5.39, "BEB on G₀W₀'s levels": 6.72}, {"member": "CoF4", "BEB on Hartree–Fock's levels": 6.22, "BEB on G₀W₀'s levels": 7.87}], "agreement": {"BEB on G₀W₀'s levels against BEB on Hartree–Fock's levels": {"on_each_member's_sign": {"agree": 4, "disagree": 0}, "on_each_pair's_order": {"agree": 6, "disagree": 0}, "mean_difference": 1.36, "mean_absolute_difference_as_percent_of_the_mean_size": 26.2, "mean_absolute_difference_in_changes_between_members_as_percent_of_their_mean_size": 33.7}}}, {"quantity": "the mean static electronic polarisability, in Å³", "methods_and_checks": ["ωB97M-V without its VV10 term, in PySCF, with all electrons in x2c-TZVPPall and diffuse functions. The polarisability is the electronic part alone, from the dipole in small static fields. The check that follows covers only the members that are marked as within it. On 16 measured polarisabilities (of hydrides, halides, three metallocenes and OsO4), ωB97M-V is off by a mean of 0.31 Å³ (3.6%), which passes the limit of 6% that was set beforehand, as do its trends."], "members": [{"member": "CoF", "note": "The methods disagree on the spin of CoF: the quintet is lower in B2GP-PLYP-D3(BJ), by up to 0.10 eV. The relaxed CoF is taken as the triplet in every method. In ωB97M-V, CoF is a mixture of spins (⟨S²⟩ is 2.34, against 2.00 for a pure triplet), and no energy is corrected for that.", "ωB97M-V": 6.28}, {"member": "CoF2", "ωB97M-V": 3.31}, {"member": "CoF3", "ωB97M-V": 4.49}, {"member": "CoF4", "ωB97M-V": 5.8}]}]}